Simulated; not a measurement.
{"formula": "In6TeO12", "space_group": "R-3", "property": "point defect", "of": {"defect": "Sb on Te's site"}, "method": {"name": "r²SCAN supercell at one k-point, searched from several starting structures in PBEsol, relaxed in VASP, given its energies by single points in our DFT code, corrected for its size, and set against HSE06's band edges", "program": "VASP 6.6.1 for the supercells' structures, with our DFT code for their energies, our DFT code for the band edges and the permittivity, and pydefect 0.10.1 for the correction", "known_error": "Twenty-four acceptors' levels were 0.26 eV from measured ones on average, and mostly too deep, and localised holes were up to 0.8 eV too deep; formation energies were 0.5 eV off for Schottky and Frenkel pairs, nearly all in halides, and a like calculation of neutral oxygen vacancies was 0.8 eV off. All those tests but the oxygen vacancies' had VASP's energies for the supercells, and not our DFT code's. The cells weren't relaxed again in our DFT code, which would usually change the energies only slightly. A capture's relaxation and emission peak are more sensitive to that."}, "notes": ["Charges from +1 to −1 were calculated, in a supercell of 76 atoms whose images lie 9.5 Å apart. There, at one mean-value k-point, away from Γ, VASP relaxed nine defect structures with PBEsol, and then, with r²SCAN, the best at each charge that the defect held. A relaxation stops, often at its first step in the second functional, once it is predicted to gain under 4 meV more in the first or 8 meV in the second, and that gain is counted. One that runs out of steps may have up to 50 meV left. The size correction (after Kumagai and Oba) uses a static permittivity of 14.0 to 15.0 by axis.", "This Sb has no valence electron left to give once the defect's charge is −1, so at +1 the further holes are on the host's atoms. Only the nearest neighbours are listed, so longer bonds may be left out. HSE06 often makes so wide a gap too narrow, by a few tenths of an eV or, in the widest, by over 2 eV, so levels may lie further from one edge or both than is given, and one just inside the true gap may be missed. The edges' error also passes into the formation energies of charged states, and of those with a shallow or localised carrier.", "The remaining notes are on the crystal's structure and ground state.", "The gap of an oxide of Zn, Cd, In or tetravalent Sn in r²SCAN is often half the real one."], "values": {"host_band_gap_eV": 2.87, "stable_charges": null, "transition_levels": [{"charges": "+1/0", "above_valence_band_eV": null, "below_conduction_band_eV": null}, {"charges": "0/-1", "above_valence_band_eV": null, "below_conduction_band_eV": null}], "formation_energy_with_fermi_level_at_valence_band_top_eV": {"+1": null, "0": 1.84, "-1": 2.74}, "formation_energy_with_fermi_level_in_mid_gap_eV": 1.31, "growth_for_these_energies": {"favours_the_defect": "most", "chemical_potentials_from_elements_at_0_K_eV": {"Sb": -2.96, "Te": -1.68}, "in_equilibrium_with": ["O₂ gas at 1000 K and 1 bar", "solid In₂O₃ from the Materials Project", "solid In₂TeO₆ from the Materials Project", "solid InSbO₄ from Alexandria"]}, "unpaired_electrons": {"+1": null, "0": 1, "-1": 0}, "capture_of_a_carrier": {"charge_before": 0, "captures": "electron", "zero_phonon_line_eV": 1.96, "relaxation_energy_eV": 1.03, "mean_phonon_energy_meV": 48, "huang_rhys_factor": 21.4, "classical_barrier_to_nonradiative_capture_eV": 0.21, "emission_peak_if_radiative_eV": 0.93, "emission_width_at_300_K_eV": 0.61}}, "structure": {"cell": {"a": 9.479, "c": 9.016}, "sites": [["In", "18f", 0.0361, 0.2507, 0.6447], ["Te", "3a", 0, 0, 0], ["O", "18f", 0.0221, 0.2207, 0.3962], ["O", "18f", 0.0272, 0.1839, 0.8842]], "relaxed_in": "r²SCAN", "starting_structure": "a calculated one from the Materials Project"}, "ground_state": {"method": "r²SCAN", "program": "our DFT code", "energy_above_hull_meV_per_atom": 4, "magnetic_order": "none"}, "notes_on_the_results": {"notes": ["Aligned by the mean electrostatic potential, HSE06's valence-band top lies 0.75 eV below r²SCAN's, and its conduction-band bottom 0.21 eV above r²SCAN's, whose gap is 1.90 eV with the supercell's settings. These values leave out spin–orbit coupling, which hardly changes the ground state's gap. Unless it is said below, a deep level stays put while those edges move, so its depth changes by that edge's shift.", "The formation energies and levels are from single points in our DFT code with r²SCAN, at the same k-point, on the structures that VASP relaxed: the perfect cell's and the defect's at charges of +1, 0 and −1, and also as the trapped hole distorts it. The elements' energies are our DFT code's too, as the chemical potentials are. The structures, the spins, the orbitals that decide which states count and the relaxation that follows a capture are VASP's. So are r²SCAN's own gap and band edges above, and the energy by which the perfect crystal traps a carrier, which therefore compares only roughly with the energies here.", "The level (+1/0) isn't settled, since if the localised hole comes out too deep, it comes out too near the valence band. At the level (0/−1) the hole is localised on a single O (one with 2 In and 1 Sb neighbours). Its energy is taken from the orbital that it empties, in the distorted cell with that orbital filled, since r²SCAN would spread it out, and moves with the valence-band top from r²SCAN to HSE06.", "At a charge of −1, it has 6 O at 1.99 Å, where Te had 6 O at 1.94 Å. At a charge of +1, it has 6 O at 1.90 to 2.06 Å, where Te had 6 O at 1.94 Å, and lies 0.3 Å off the site. At a charge of 0 the defect has the localised hole. 71% of its orbital is on one O, with 8% on another O nearby. The first O's bond to Sb, of 1.99 Å, lengthens by 0.05 Å, and its 2 bonds to In, of 2.19 to 2.26 Å, lengthen by between 0.07 and 0.11 Å. The O moves 0.19 Å relative to those neighbours.", "These energies put the crystal 4 meV per atom above its competing phases of other formulas, which is within the functional's error, so it is taken as level with them, which narrows the chemical potentials' range or fixes them.", "At a charge of 0 the defect can capture an electron from the conduction-band bottom, which frees 1.96 eV. The atoms then move, by 3.0 amu^½ Å in mass-weighted distance, and give 1.03 eV to phonons, so the emission peaks at 0.93 eV. Of that relaxation, 0.32 eV is the correction for the cell's size, mostly for the ions' polarisation beyond it. The motion and its forces are only those within the cell. By the forces that set off that motion, the phonons' mean energy is 48 meV, and so the Huang–Rhys factor is 21. That makes the band 0.52 eV wide at half its height in the cold, and 0.61 eV at 300 K. The two states' parabolas cross 0.21 eV up, which is the classical barrier to capture without light. Any error in HSE06's gap passes into these energies. Stiff modes rule the phonons' mean energy, so the Huang–Rhys factor is a lower bound. In our tests in GaN, this method's emission peaks were 0.15 to 0.9 eV too low.", "By this method a hole also traps itself in the perfect crystal, by 0.43 eV, so no more than the rest of its depth binds it to the defect.", "O₂ is taken as no richer than at 1000 K and 1 bar, and all else is at 0 K. With the Fermi level less than 0.13 eV below the conduction-band bottom its energy is below zero, so it would form until it had pushed the Fermi level back.", "With two or more holes, this defect may have a lower structure than the search found, since two O atoms can then bond, and not every pair was tried. So the values that this is likeliest to change aren't given, and the others are for the structures that were found."]}, "run_times": {"this_property": ["Our DFT code, HSE06 single point with band energies (19 atoms, 54 k-points, bands at 2 k-points): 71 s on 16 vCPUs (AMD EPYC).", "Our DFT code, r²SCAN single point with band energies, 2 runs (19 atoms, 100 k-points): 13 s (bands at 4 k-points) and 17 s (bands at 14 k-points) on 4 vCPUs.", "Our DFT code, r²SCAN DFPT Γ-point phonons, permittivity and Born charges with their ground state (19 atoms, 81 k-points, further k-points of its own for the field's response): 58 s on 16 vCPUs (AMD EPYC).", "pydefect, finite-size charge corrections, 15 runs: 2 to 4 s each on 4 vCPUs (AMD EPYC), summing to 43 s.", "Our DFT code, r²SCAN single point, 5 runs (76 atoms, 1 k-point): from 42 s (charged cell) to 3.0 min (spin-polarised) on 4 vCPUs (Intel Xeon), summing to 6.5 min.", "Its runs, timed or not, include those on the perfect crystal, and any on an element, but not those behind its hull of competing phases."]}}